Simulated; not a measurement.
{"formula": "KPO2NH", "space_group": "R-3", "property": "lattice thermal conductivity", "of": {"temperature_K": 300}, "method": {"name": "the phonons' Boltzmann equation with three-phonon, four-phonon and isotope scattering, and wave-like tunnelling between branches, on forces from r²SCAN", "program": "The DFT code, and phono3py 4.13, with our own scripts for the force constants, the four-phonon rates and the isotopes' scattering", "known_error": "In our test of r²SCAN near 300 K on 44 crystals that are bonded in three dimensions, it lay typically 13% above single crystals' measured values and 50% above polycrystals', and one in ten was off by a factor of 2. None of those was a metal or a magnet, or held hydrogen. Our first tests had four-phonon rates from the quartic constants alone. With this record's method, on r²SCAN's or r²SCAN+rVV10's forces from the DFT code, 68 crystals' conductivities near 300 K lay a median of 12% above their measured values, and missed them by a factor of 1.3 on average. Most of those have no molecular ion."}, "notes": ["The crystal is taken as perfectly ordered, and any mixing of its elements on one kind of site, as in a solid solution, would usually lower the conductivity, and greatly if their masses differ widely.", "The conductivity is a mean over directions, for the perfect lattice as it is at 0 K, whether or not that survives to this temperature.", "The force constants were fitted to the forces in 48 randomly displaced supercells, with Born charges found by perturbation theory with r²SCAN.", "The strongest bonds set the cubic forces' share, which says little of a loosely held atom.", "The carriers' medians are weighted by the heat that each mode carries, and that of the free path needn't be the product of the other two. These medians follow whichever modes still carry the heat, so more scattering can raise them.", "Branches are counted from the lowest at each wavevector.", "The phonons' mesh has 135 wavevectors, and a listed mode's share of the heat is that of all its equivalent wavevectors together. The modes nearest Γ also stand for the longer waves that the mesh misses, so their shares, and those of the lowest frequencies, depend on the mesh.", "Tunnelling between branches is in the conductivity, and is left out of the shares of the heat and of the medians.", "Hydrogen's zero-point motion is large, and its effect on the force constants is left out. In our test, r²SCAN gave LiH 1.5 times its measured conductivity, and NaH 3 times a pressed pellet's.", "An element's sites are numbered in the order in which the structure lists them.", "Wavevectors q are in the reciprocal axes of the conventional cell.", "The remaining notes are on the crystal's structure and ground state.", "The gap in r²SCAN is typically 20 to 30% too narrow, by our tests."], "values": {"conductivity_W_per_m_K": 0.89, "conductivity_by_axis_W_per_m_K": {"a": 0.84, "b": 0.84, "c": 1.0}, "isotopically_pure_conductivity_W_per_m_K": 0.89, "conductivity_in_100_nm_grains_W_per_m_K": 0.82, "conductivity_by_axis_within_one_100_nm_grain_W_per_m_K": {"a": 0.77, "b": 0.77, "c": 0.93}, "frequency_below_which_heat_is_carried_in_100_nm_grains_cm-1": {"50%": 52, "90%": 122}, "percent_of_heat_by_the_lowest_three_branches_in_100_nm_grains": 73, "lattice_thermal_diffusivity_mm2_per_s": 0.47, "isochoric_heat_capacity_MJ_per_m3_K": 1.89, "heat_carriers": {"median_free_path_nm": 7.7, "median_speed_km_per_s": 2.5, "median_lifetime_ps": 3.0, "percent_of_heat_capacity_that_carries_half_the_heat": 0.85}, "frequency_below_which_heat_is_carried_cm-1": {"50%": 49, "90%": 118}, "percent_of_heat_by_frequency_cm-1": {"0 to 40": 30, "40 to 60": 37, "60 to 80": 12, "80 to 100": 5, "100 to 120": 6, "120 to 140": 3, "140 to 160": 1, "160 to 180": 1, "over 180": 4}, "percent_of_heat_by_branch": {"1": 22, "2": 27, "3": 26, "4": 2, "5": 3, "6": 1, "7 to 108": 19}, "modes_that_carry_the_most_heat": [{"branch": 3, "at": "q = (1/3, 0, 0)", "equivalent_wavevectors": 6, "frequency_cm-1": 49, "speed_km_per_s": 4.3, "lifetime_ps": 4.6, "percent_of_heat": 10.3}, {"branch": 2, "at": "q = (1/3, 0, 0)", "equivalent_wavevectors": 6, "frequency_cm-1": 29, "speed_km_per_s": 2.8, "lifetime_ps": 5.2, "percent_of_heat": 5.0}, {"branch": 1, "at": "q = (0, 1/3, 1/5)", "equivalent_wavevectors": 6, "frequency_cm-1": 34, "speed_km_per_s": 2.8, "lifetime_ps": 6.7, "percent_of_heat": 5.0}, {"branch": 3, "at": "q = (1/3, 0, 1/5)", "equivalent_wavevectors": 6, "frequency_cm-1": 56, "speed_km_per_s": 3.7, "lifetime_ps": 3.4, "percent_of_heat": 4.5}, {"branch": 2, "at": "q = (0, 1/3, 1/5)", "equivalent_wavevectors": 6, "frequency_cm-1": 36, "speed_km_per_s": 2.8, "lifetime_ps": 5.7, "percent_of_heat": 4.3}, {"branch": 3, "at": "q = (0, 0, 1/5)", "equivalent_wavevectors": 2, "frequency_cm-1": 35, "speed_km_per_s": 5.2, "lifetime_ps": 6.3, "percent_of_heat": 4.1}, {"branch": 1, "at": "q = (1/3, 0, 0)", "equivalent_wavevectors": 6, "frequency_cm-1": 26, "speed_km_per_s": 2.4, "lifetime_ps": 4.0, "percent_of_heat": 3.0}, {"branch": 3, "at": "q = (0, 1/3, 1/5)", "equivalent_wavevectors": 6, "frequency_cm-1": 54, "speed_km_per_s": 3.7, "lifetime_ps": 2.2, "percent_of_heat": 2.9}], "heat_capacity_weighted_anharmonic_linewidth_percent_of_frequency": 2.7, "cubic_forces_at_classical_thermal_displacements_percent_of_harmonic": 15, "four_phonon_percent_of_heat_carrying_phonons_scattering": 11, "tunnelling_percent_of_conductivity": 26}, "structure": {"cell": {"a": 12.641, "c": 10.174}, "sites": [["K", "18f", 0.0376, 0.2636, 0.0902], ["P", "18f", 0.0229, 0.1472, 0.6976], ["O", "18f", 0.029, 0.1749, 0.8411], ["O", "18f", 0.0392, 0.2437, 0.6], ["N", "18f", 0.0211, 0.1332, 0.3379], ["H", "18f", 0.0284, 0.1696, 0.43]], "relaxed_in": "r²SCAN", "starting_structure": "a calculated one from the Materials Project"}, "ground_state": {"method": "r²SCAN", "program": "dft", "energy_above_hull_meV_per_atom": 0, "magnetic_order": "none"}, "notes_on_the_results": {"notes": ["The isotopes' scattering is by Tamura's formula, with each atom's density of modes from our own sum over 9,259 wavevectors, in place of phono3py's widths.", "The four-phonon rates are our own sum of the golden rule. Beside the quartic constants, their amplitude has the cubic ones in second order, which cancel much of the quartic term where stiff bonds swing.", "Resonances, which the three-phonon rates already count, are subtracted from the four-phonon ones, and a rate that then falls below zero is set to zero.", "The conductivity along a and b may not be converged, since the mesh of phonons has no more wavevectors along a and b than the coarser one that checks it.", "The conductivity would be 11% higher without four-phonon scattering, and unchanged in the relaxation-time approximation.", "Our own correction for the longest sound waves, which phono3py's mesh samples poorly, gives 14% of the conductivity.", "The grains' walls are taken to scatter every phonon. The conductivity in grains includes 0.23 W/(m K) of tunnelling, which was calculated again with the walls' scattering added to the modes' widths. The values by axis within one grain include tunnelling.", "Tunnelling isn't calculated again for the mean values without four-phonon scattering and with one isotope of each element, but is held at 0.23 W/(m K).", "By the fitted force constants, the lowest optical mode at Γ is 73 cm⁻¹, with 55% of its kinetic energy on O (39% on O1 and 16% on O2), 25% on P and 13% on K; and the lowest mode of the waves that double the cell, at q = (1/2, 0, 1/2), is 52 cm⁻¹, moving the atoms mostly perpendicular to c, with 41% of its kinetic energy on O (30% on O1 and 12% on O2), 25% on P and 25% on K. A mode can be low because its atoms are heavy, so these shares needn't show which atom is held most loosely.", "A separate calculation of its harmonic spectrum, by frozen waves, found no imaginary mode at its own wavevectors."]}, "run_times": {"this_property": ["Drawing of randomly displaced supercells: 3 s on 4 vCPUs (AMD EPYC).", "r²SCAN single point, 52 runs: from 7 s (108 atoms, 2 k-points) to 47 s (180 atoms, 2×2×2 k-mesh) on 16 vCPUs, summing to 14 min.", "r²SCAN DFPT permittivity and Born charges with their ground state (36 atoms, 3×3×3 k-mesh, further k-points of its own for the field's response): 20 s on 16 vCPUs (AMD EPYC).", "phono3py and our own script, phonon Boltzmann transport with three-phonon scattering and randomly sampled four-phonon processes, after a fit of force constants to given forces (36 atoms, 135 three-phonon q-points): 25 min on 16 vCPUs (AMD EPYC).", "Together these used 11 vCPU-hours."]}}